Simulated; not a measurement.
{"formula": "FeRh4Al3", "space_group": "P4/mmm", "property": "magnetocrystalline anisotropy and orbital moments", "method": {"name": "r²SCAN with spin–orbit coupling, in the projected form, by second variation, summed by tetrahedra", "program": "dft", "known_error": "On 20 ferromagnetic metals in our tests, given their measured structures and orders, it had the measured easy direction for 16 and the anisotropy constant within a factor of two for 10, but another order can reverse its sign. r²SCAN has no unique form for spins that can tilt. On 60 random magnets with small cells, in the DFT code but with smearing, older PAW data and coarser k-meshes, the spin–orbit part in its multicollinear form, which we trust less, differed from the projected form's by a median of 21%, and had the other sign for 6. In the projected form, second variation came within 10% of self-consistent runs for 56 of the 58 of those that had both."}, "notes": ["The anisotropy is for 0 K, and includes the dipolar energy. We haven't tested the orbital moments against measurements.", "An element's sites are numbered as they come in the structure.", "The remaining notes are on the crystal's structure and ground state.", "r²SCAN puts the magnetic metals Cr, Fe and Co too low in energy beside many of their compounds, so one that has been made can seem unstable, most of all where that element is among its competing phases.", "r²SCAN can give a metal moments that are too large, or that the real one lacks, and can choose the wrong order."], "caution": "Some of these results are doubtful; see the notes after them.", "values": {"anisotropy_constant_MJ_per_m3": -0.25, "anisotropy_energy_meV_per_magnetic_atom": -0.17, "easy_plane_at_right_angles_to": "c", "direction_is_clear_of_the_k_point_error": true, "orbital_moments_μB": {"spins along c": {"Fe": 0.065, "Rh": 0.015, "Al2": -0.002}, "spins along a": {"Fe": 0.046, "Rh": 0.016, "Al2": 0.001}}}, "structure": {"cell": {"a": 4.216, "c": 5.965}, "sites": [["Fe", "1a", 0, 0, 0], ["Rh", "4i", 0, 0.5, 0.2506], ["Al", "1b", 0, 0, 0.5], ["Al", "1c", 0.5, 0.5, 0], ["Al", "1d", 0.5, 0.5, 0.5]], "relaxed_in": "r²SCAN", "starting_structure": "a calculated one from the Alexandria database"}, "ground_state": {"method": "r²SCAN", "program": "dft", "energy_above_hull_meV_per_atom": 6, "magnetic_order": "antiferromagnetic"}, "notes_on_the_results": {"notes": ["In the calculated order, spins are parallel out to 4.22 Å, and opposed in 1/3 of the Fe–Fe pairs at 5.96 Å and in all at 7.30 Å. The real crystal's pattern can be another.", "Spin–orbit coupling is added to the collinear state by second variation. In r²SCAN the spin moments within atomic spheres are Fe ±3.42, Rh ±0.31 μB. The magnetic atoms are taken to be those of Fe.", "The spins lie in the plane at right angles to c. Along c they cost 0.167 meV per magnetic atom more, so K = −0.252 MJ/m³, to within about 0.040 from the k-points and how they are summed.", "In meV per magnetic atom, the energy along a less that along c is made of −0.141 from spin–orbit coupling in second variation with smearing, +0.053 from removing the smearing and −0.080 from the dipolar fields between the atoms (without a sample's shape). Half the change in each element's spin–orbit energy is Fe +0.325, Rh −0.460, Al +0.004. That splits what two elements cause together equally between them, and would add up to the first part if second order were exact.", "Orbital moments are means over a site's atoms, projected on orthogonalised (Löwdin) atomic orbitals, in second variation, and positive where parallel to the atom's spin.", "The elements' parts nearly cancel, so second variation may be far off a self-consistent result.", "The dipolar part is summed over the spin density of the run without spin–orbit coupling. It leaves out each atom's field on itself, taking an atom to be all the points that lie nearest to it.", "In its projected form, r²SCAN sees the spin density only along the direction that is being tested, so a tilt of the spins away from that direction has no exchange field.", "The finest k-mesh has 1,600 points. The directions' energies are summed on it by tetrahedra, which have no smearing but converge more slowly with the k-mesh. The density, the spin and orbital moments and the elements' shares have a Gaussian smearing of 0.1 eV. The PAW data and the cutoff, of 561 eV, are the defaults of the DFT code.", "The remaining notes are on the crystal's structure and ground state.", "The crystal lies 6 meV per atom above another structure of this formula, one from our own calculations in space group Im-3m."]}, "run_times": {"this_property": ["r²SCAN single point (16 atoms, 200 k-points, spin-polarised): 18 s on 4 vCPUs (Intel Xeon).", "NumPy and SciPy, dipolar sum over the spin density: 5 s on 4 vCPUs (Intel Xeon).", "r²SCAN single point with force-theorem magnetic anisotropy, continued from the converged state (16 atoms, 200 k-points, 1,600-point k-mesh for the non-self-consistent bands, spin-polarised): 4.8 min on 4 vCPUs (Intel Xeon).", "Together these used 21 vCPU-minutes."]}}